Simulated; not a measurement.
{"formula": "BiB3O6", "space_group": "P2_1/c", "property": "spin–orbit splittings at the band edges", "method": {"name": "r²SCAN with spin–orbit coupling", "program": "dft", "known_error": "In our tests on 11 semiconductors with no atom heavier than tellurium, r²SCAN's split-off energies were typically 5% under the measured ones (in Carrier and Wei, arXiv:cond-mat/0403409), while its gaps are usually too narrow, and its spin splittings have had only one test against measurement (Sakano et al., arXiv:1205.3005)."}, "notes": ["The bands, and so the gap, were made self-consistent with spin–orbit coupling, with no atom moved.", "The crystal has an inversion, which with time reversal keeps every level twofold, so no band's spins are split.", "Coordinates of k are in the reciprocal axes of the conventional cell.", "The remaining notes are on the crystal's structure and ground state.", "With spin–orbit coupling a gap in r²SCAN is usually too narrow, so it needn't be nearer the real one than the gap without."], "values": {"r²SCAN_gap_without_the_coupling_eV": 4.6, "r²SCAN_gap_with_the_coupling_eV": 3.76, "valence_top_at": "zone-boundary point k = (0, 0.5, 0)", "conduction_bottom_at": "near k = (0.21, 0.25, −0.29)", "valence_spin_splitting_meV": 0, "valence_spin_splitting_coefficient_α_eV_Å": 0, "conduction_spin_splitting_meV": 0, "conduction_spin_splitting_coefficient_α_eV_Å": 0}, "measured": ["Measured on Bi(BO2)3 (C2): band gap 4.55 eV (single crystal)."], "structure": {"cell": {"a": 4.425, "b": 6.735, "c": 14.001, "beta": 95.59}, "sites": [["Bi", "4e", 0.2206, 0.2017, 0.069], ["B", "4e", 0.1216, 0.081, 0.3599], ["B", "4e", 0.1726, 0.6899, 0.7476], ["B", "4e", 0.3436, 0.7409, 0.088], ["O", "4e", 0.0635, 0.1816, 0.2672], ["O", "4e", 0.158, 0.5632, 0.0936], ["O", "4e", 0.233, 0.6187, 0.8406], ["O", "4e", 0.2338, 0.6306, 0.506], ["O", "4e", 0.3413, 0.1891, 0.4273], ["O", "4e", 0.346, 0.6393, 0.6763]], "relaxed_in": "r²SCAN", "starting_structure": "a calculated one from the Materials Project"}, "ground_state": {"method": "r²SCAN", "program": "dft", "energy_above_hull_meV_per_atom": 6, "magnetic_order": "none"}, "notes_on_the_results": {"notes": ["Without the coupling, neither edge is a threefold level that lies clear of the other bands, so no split-off energy is given.", "The remaining notes are on the crystal's structure and ground state.", "The crystal lies 6 meV per atom above another structure of this formula, one from the Materials Project in space group Pca2_1.", "Without spin–orbit coupling, a wide gap in r²SCAN of an oxide of Bi is typically within about 10% of the measured edge of absorption."]}, "run_times": {"this_property": ["r²SCAN+SOC single point with band energies (40 atoms, 30 k-points, with a search for the band edges over many further k-points): 36 s on 16 vCPUs (AMD EPYC)."]}}